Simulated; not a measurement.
{"formula": "PbS", "space_group": "Cmcm", "property": "infrared spectrum", "method": {"name": "r²SCAN+rVV10, from the harmonic vibrations at Γ and the Born charges, with the response to a field in r²SCAN", "program": "dft", "known_error": "In our tests of r²SCAN on 200 measured infrared and Raman lines of 41 crystals, half of the frequencies were within 1.6% and nine in ten within 7%, soft ones worst, but no intensity was compared with a measurement."}, "notes": ["By symmetry, the optical modes are 2Ag + 2B1g + 2B3g, seen in Raman spectra alone; and B1u + B2u + B3u, seen in infrared spectra alone.", "The lines are at their harmonic, transverse frequencies. Stability away from Γ wasn't calculated. Intensities are areas, averaged over directions and for a mole of the formula as it's written. A relative one has the largest as 100, and is null where symmetry forbids the line. Brackets give the direction of the field that is absorbed. Only the main shares of the kinetic energy are given. A line with no motion named may still stretch bonds.", "The values leave out spin–orbit coupling.", "The remaining notes are on the crystal's structure and ground state.", "Without spin–orbit coupling, the gap in r²SCAN+rVV10 of a compound of Pb, Bi or Po can be far wider than the real one, as it is in PbTe and Bi₂Te₃.", "With spin–orbit coupling a gap in r²SCAN+rVV10 is usually too narrow, so it needn't be nearer the real one than the gap without."], "caution": "Some of these results are doubtful; see the notes after them.", "structure": {"cell": {"a": 4.13, "b": 11.734, "c": 4.258}, "sites": [["Pb", "4c", 0, 0.1276, 0.25], ["S", "4c", 0, 0.3562, 0.25]], "relaxed_in": "r²SCAN+rVV10", "starting_structure": "a calculated one from the Materials Project"}, "values": {"infrared_active_lines": 3, "strongest_line_cm-1": 26, "its_intensity_km_per_mol": 771, "total_intensity_km_per_mol": 1756, "highest_polar_longitudinal_frequency_cm-1": 269, "lines": [{"frequency_cm-1": 26, "symmetry": "B1u (∥ c)", "relative_intensity": 100, "raman_active": false, "kinetic_energy": "S 87%", "motion": "stretches Pb–S"}, {"frequency_cm-1": 27, "symmetry": "B1g", "relative_intensity": null, "raman_active": true, "kinetic_energy": "Pb 100%"}, {"frequency_cm-1": 43, "symmetry": "B3g", "relative_intensity": null, "raman_active": true, "kinetic_energy": "Pb 100%"}, {"frequency_cm-1": 62, "symmetry": "B3u (∥ a)", "relative_intensity": 89, "raman_active": false, "kinetic_energy": "S 87%", "motion": "stretches Pb–S"}, {"frequency_cm-1": 77, "symmetry": "Ag", "relative_intensity": null, "raman_active": true, "kinetic_energy": "Pb 92%"}, {"frequency_cm-1": 152, "symmetry": "B3g", "relative_intensity": null, "raman_active": true, "kinetic_energy": "S 100%", "motion": "stretches Pb–S"}, {"frequency_cm-1": 156, "symmetry": "B1g", "relative_intensity": null, "raman_active": true, "kinetic_energy": "S 100%", "motion": "stretches Pb–S"}, {"frequency_cm-1": 203, "symmetry": "B2u (∥ b)", "relative_intensity": 39, "raman_active": false, "kinetic_energy": "S 87%"}, {"frequency_cm-1": 218, "symmetry": "Ag", "relative_intensity": null, "raman_active": true, "kinetic_energy": "S 92%"}]}, "measured": ["Measured on PbS (cubic, Fm-3m): zone-centre LO phonon 212 cm⁻¹.", "Measured on PbS (Fm-3m): zone-centre LO phonon 214 cm⁻¹."], "ground_state": {"method": "r²SCAN+rVV10", "program": "dft", "energy_above_hull_meV_per_atom": 19, "magnetic_order": "none"}, "notes_on_the_results": {"notes": ["The second strongest line, at 62 cm⁻¹, is 89% as strong as the strongest, so a small error could make them change places.", "The Born charges, as means over directions and each element's atoms, are 4.01 for Pb and −4.01 for S.", "The polar mode at 26 cm⁻¹ is so soft that a small error in the forces would move it far.", "The remaining notes are on the crystal's structure and ground state.", "The crystal lies 19 meV per atom above another structure of this formula, a measured one (COD 9013402) in space group Fm-3m."]}, "run_times": {"this_property": ["r²SCAN+rVV10 finite-difference Γ-point phonons with their ground state, 2 runs (4 atoms): 35 s (864 k-points) and 43 s (216 k-points) on 16 vCPUs (AMD EPYC).", "r²SCAN DFPT permittivity and Born charges with their ground state (4 atoms, 216 k-points, 1,120-point k-mesh for the field's response in a reduced basis): 98 s on 4 vCPUs (AMD EPYC).", "Together these used 27 vCPU-minutes."]}}